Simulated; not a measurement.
{"step": "cyclo[C(CH2CH3)(SiH)CHCHCHCH]* → cyclo[C(CH2CH3)(Si)CHCHCHCH]* + H*", "face": "CoSi₂(111)", "about": "Part of a network of reactions for the thermal atomic layer deposition of CoSi2 on itself. The slab was cut from the crystal at rev-vdW-DF2's lattice (a = 5.349 Å), and is 10.7 Å thick, with its lowest 50% of atoms held and Si outermost. In rev-vdW-DF2 it had the lowest surface energy of 18 endings of 9 low-index faces that aren't polar, each in its smallest cell, at chemical potentials midway between those of the film's equilibria with its two neighbouring solids. In rev-vdW-DF2's tests of this slab with Cl, CO and an adatom, a finer k-mesh than the energies' moved an energy of adsorption by up to 0.02 eV (1.6%), a wider cell (where the site was the same) by 0.01 eV (1.2%), and more held layers by 0.09 eV (7.5%), where the percentages are of those energies' mean size.", "method": "Plane-wave PAW DFT in our DFT code. rev-vdW-DF2 made the structures and vibrations, from starts that learned potentials proposed, and r²SCAN+rVV10, optB88-vdW and RPBE are single points on those structures. optB88-vdW is close kin to rev-vdW-DF2, so their agreement shows little, and RPBE has no dispersion, so it binds large fragments too weakly. A star marks what is adsorbed. Each fragment is alone in its cell on a clean face, where a film that grows is crowded and rough. Energies are electronic, with no zero-point energy unless they say so. The slab is Co36Si72, with its lowest 54 atoms held, in a cell of 1.12 nm² by 30 Å, with a dipole correction. Its k-mesh is 2×2 shifted for structures and 3×3 shifted for energies, which are extrapolated from a Gaussian smearing of 0.2 eV. Each energy had a search for lower electronic states. rev-vdW-DF2's also tested for a magnet, and the other methods have spin only where it found one. Wavenumbers are with the slab held still, so by the reduced mass the stretch of a bond to one of its atoms is too low, by up to about half where that atom is much the lighter. Reactants and products are each at their lowest found, and apart, from runs that aren't among those timed here. Atoms count as bonded within 1.22 times the sum of their covalent radii plus 0.1 Å, and hollows of different stacking aren't told apart.", "search": "The learned potential PET-MAD began 18 scans and 40 guesses with the bonds half made, and refined the lowest, which it also tried at 24 other places. Another learned potential climbed from 32 copies of the lowest tops. DFT tried 4 of the lowest paths, and a lower one may exist. Moves between sites and conformers are taken to be faster than the step. One calculator jumped between all these structures, which is the likely cause of any warning on its trajectory's energy.", "known_errors": ["Against 15 barriers of small molecules on Ru, Rh, Ir and NiAl, derived from measurements (three are those of functionals that match molecular beams, one of them RPBE), the mean absolute error was 0.41 eV (46% of the mean size) in rev-vdW-DF2, 0.50 (55%) in r²SCAN+rVV10, 0.35 (39%) in optB88-vdW and 0.16 (18%) in RPBE. On average rev-vdW-DF2 put the 7 from the gas 0.56 eV (77%) too low, the 5 splittings on the surface 0.29 eV (31%) too low and the 3 recombinations 0.28 eV (22%) too high. In rev-vdW-DF2, 29 differences between them of over 0.2 eV (0.87 on average) were 58% off, and 86% had the right sign. So rev-vdW-DF2 missed our pass mark (0.2 eV and 25%, with differences under 50% off and 85% right in sign). RPBE met it. Trends between faces are barely tested. No measured case had a halogen, a precursor or a large ligand, or was on Mo or a silicide.", "A random 162 steps were searched again on PET-MAD alone, about three times as hard and from another seed. In rev-vdW-DF2 its top was over 0.1 eV lower (about 14% of a typical barrier) in 24, and that much higher in 11. Only 10 of the lower ones were converged saddles that lead to the products, and those were at most 0.5 eV lower.", "As a test of the program alone, VASP made r²SCAN+rVV10 single points on the same structures for 1099 steps of smaller fragments without spin. Its barriers differed from our DFT code's by a mean 0.004 eV (0.6% of their mean size), and by at most 0.03."], "outcome": "The top is a saddle that was converged on DFT's forces, with a negative curvature along its mode. DFT relaxations from its two sides gave the structures before and after it. Those could stop at 0.05 eV/Å, so either may be a shelf and no true minimum.", "top_above_the_reactants_eV": {"rev-vdW-DF2": 0.97, "r²SCAN+rVV10": 0.95, "optB88-vdW": 1.07, "RPBE": 0.84, "range": "0.23 eV, 24% of their mean size (0.12 eV without RPBE)"}, "reaction_energy_eV": {"rev-vdW-DF2": -0.2, "r²SCAN+rVV10": -0.43, "optB88-vdW": -0.04, "RPBE": -0.46, "range": "0.42 eV, 149% of their mean size (0.39 eV without RPBE)", "signs": "agree"}, "rates": {"about": "By transition-state theory, at kT/h over the highest in free energy of the top and the two sides, with no tunnelling, diffusion or count of equivalent paths. Where two fragments meet, a constant is per site, and is to be multiplied by both coverages. The adsorbate's atoms vibrate harmonically on a rigid slab, with imaginary modes and those under 50 cm⁻¹ raised to that, which understates the entropy of what is loosely bound.", "°C": [200, 300, 400], "forward": {"rev-vdW-DF2_zero_point_change_to_the_top_eV": -0.08, "rev-vdW-DF2_prefactor_over_the_top_at_300_°C_per_s": "4.5e+12", "log10_rate_constant_per_s": {"rev-vdW-DF2": [3.2, 4.9, 6.1], "r²SCAN+rVV10": [3.4, 5.0, 6.2], "optB88-vdW": [2.1, 4.0, 5.3], "RPBE": [4.5, 6.0, 7.0], "range": [2.4, 2.0, 1.7], "range_without_RPBE": [1.3, 1.0, 0.9]}}, "backward": {"rev-vdW-DF2_zero_point_change_to_the_top_eV": -0.05, "rev-vdW-DF2_prefactor_over_the_top_at_300_°C_per_s": "7.0e+12", "log10_rate_constant_per_s": {"rev-vdW-DF2": [0.9, 3.0, 4.5], "r²SCAN+rVV10": [-1.3, 1.2, 2.9], "optB88-vdW": [1.5, 3.5, 4.9], "RPBE": [-0.4, 1.9, 3.6], "range": [2.8, 2.3, 2.0], "range_without_RPBE": [2.8, 2.3, 2.0]}}}, "in_rev-vdW-DF2": {"apart": {"cyclo[C(CH2CH3)(SiH)CHCHCHCH]*": "Si to 1 Co and 2 Si", "cyclo[C(CH2CH3)(Si)CHCHCHCH]*": "Si to 3 Co and 4 Si", "H*": "H to 1 Co and 1 Si"}, "along_the_path": {"before": {"eV_against_the_top_on_the_structures_mesh": -0.89, "parting_Si9–H10_Å": 1.5, "bonded": "Si to 1 Co and 2 Si"}, "top": {"eV_against_the_top_on_the_structures_mesh": 0.0, "parting_Si9–H10_Å": 1.85, "bonded": "Si to 2 Co and 3 Si; H to 1 Co"}, "after": {"eV_against_the_top_on_the_structures_mesh": -0.96, "parting_Si9–H10_Å": 3.04, "bonded": "Si to 3 Co and 4 Si; H to 1 Co and 1 Si"}}, "at_the_top": {"bonds_to_the_slab_Å": {"Si9–Co(s)": [2.32, 2.69], "Si9–Si(s)": [2.36, 2.44, 2.8], "H10–Co(s)": [1.61]}, "own_bonds_Å": {"C1–C5": 1.53, "C5–C8": 1.54, "C8–Si9": 1.97, "Si9–H10": 1.85, "C8–C11": 1.48, "C11–C13": 1.37, "C13–C15": 1.44, "C8–C17": 1.49, "C15–C17": 1.38}, "bader_charge_e": 0.09, "bader_charges_e": {"C1": 0.03, "C5": 0.07, "C8": -0.53, "Si9": 0.96, "C11": -0.08, "C13": -0.03, "C15": -0.03, "C17": -0.09}, "work_function_eV": {"clean": 5.15, "with_it": 4.29}, "d_band_centre_of_the_bonded_atoms_when_clean_eV": -1.26, "largest_move_of_a_slab_atom_Å": 0.38, "wavenumbers_cm-1": "132i 26 40 57 80 119 142 176 210 240 256 290 349 390 444 475 558 571 703 733 740 788 803 841 891 910 953 1013 1021 1053 1068 1072 1147 1176 1259 1273 1314 1365 1374 1406 1430 1443 1445 1467 1510 2918 2941 2955 3001 3013 3104 3113 3124 3132", "structure_Å": "C1 0.00 0.00 3.85; H2 -0.22 -0.46 2.87; H3 -0.38 -0.69 4.62; H4 1.09 0.05 3.95; C5 -0.66 1.37 4.00; H6 -1.74 1.29 3.83; H7 -0.54 1.72 5.05; C8 -0.10 2.49 3.11; Si9 -0.34 2.21 1.18; H10 0.50 0.57 1.06; C11 -0.75 3.82 3.22; H12 -1.83 3.97 3.24; C13 0.21 4.80 3.26; H14 0.03 5.87 3.30; C15 1.51 4.18 3.20; H16 2.46 4.72 3.18; C17 1.35 2.82 3.12; H18 2.15 2.07 3.09; Si(s) -0.61 1.58 -1.53; Co(s) 1.21 0.67 -0.39; Co(s) -0.45 3.73 -0.57; Si(s) 1.63 2.91 0.06; Si(s) -2.44 2.61 0.02"}}, "run_times": ["a search for a fragment's poses with the learned potential PET-MAD (126 atoms): 1,300 s on 16 vCPUs (Intel Xeon).", "a search for a step's saddles with the learned potential PET-MAD (126 atoms): 2,005 s on 16 vCPUs (AMD EPYC).", "rev-vdW-DF2 search for a saddle and its ends in our DFT code, with the learned potential PET-MAD choosing the steps, 2 runs (126 atoms): 664 to 888 s each on 16 vCPUs (AMD EPYC).", "rev-vdW-DF2 relaxation of a slab in our DFT code (108 atoms): 32 s on 16 vCPUs (AMD EPYC).", "rev-vdW-DF2 single point on a slab in our DFT code, with a search for lower electronic states, 3 runs (108 to 126 atoms): 27 to 833 s each on 16 vCPUs (AMD EPYC, Intel Xeon).", "r²SCAN+rVV10 single point on a slab in our DFT code, with a search for lower electronic states, 2 runs (108 to 126 atoms): 159 to 170 s each on 16 vCPUs (AMD EPYC).", "optB88-vdW single point on a slab in our DFT code, with a search for lower electronic states, 2 runs (108 to 126 atoms): 43 to 176 s each on 16 vCPUs (AMD EPYC, Intel Xeon).", "RPBE single point on a slab in our DFT code, with a search for lower electronic states, 2 runs (108 to 126 atoms): 38 to 48 s each on 16 vCPUs (AMD EPYC).", "searches for saddles and their ends with a learned potential, and not DFT (126 atoms): 10 s on one shared H100.", "rev-vdW-DF2 force constants of an adsorbate by finite differences in our DFT code, 3 runs (126 atoms): 531 to 1,940 s each on 16 vCPUs (AMD EPYC, Intel Xeon)."]}